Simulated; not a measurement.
{"formula": "MgI2", "space_group": "P-3m1", "property": "refractive index and optical absorption", "method": {"name": "r²SCAN+rVV10 by independent particles, moved to HSE06's gap, without excitons, local fields, phonons or spin–orbit coupling", "program": "dft", "known_error": "In our tests on 54 crystals with direct gaps over 1.2 eV, it missed the refractive index measured below the gap by 3% on average, while Abbe numbers were about a quarter too high, and absorption near the edge was often only half the measured."}, "notes": ["Local fields would lower the index and the absorption most for light polarised perpendicular to its layers. In our tests on four layered semiconductors, that index less the one within the layers was 0.2 to 0.6 too high, so a large birefringence may be half the real one, and a small one many times too small or of the wrong sign.", "The onsets rest on HSE06's gap, which is too narrow in such halides, and leave out excitons, which lower a real edge and so take back part of that error. In our tests on five, that gap lay from 1.5 eV under the measured edge of absorption to 0.3 above it.", "The remaining notes are on the crystal's structure and ground state.", "The gap of a halide in r²SCAN+rVV10 is typically 25 to 35% too narrow, by our tests.", "With spin–orbit coupling a gap in r²SCAN+rVV10 is usually too narrow, so it needn't be nearer the real one than the gap without."], "caution": "Some of these results are doubtful; see the notes after them.", "values": {"refractive_index_at_long_wavelengths": 2.07, "electronic_permittivity": 4.27, "refractive_index_at_589_nm": 2.13, "refractive_index_at_589_nm_by_polarisation": {"across c": 2.15, "along c": 2.11}, "birefringence_at_long_wavelengths": 0.034, "birefringence_at_589_nm": 0.04, "abbe_number": 23, "onset_of_direct_absorption_at_1_per_μm_eV": 4.81, "onset_above_band_gap_eV": 0.36, "onset_of_direct_absorption_at_10_per_μm_eV": 5.14, "direct_absorption_at_589_nm_per_μm": 0, "efficiency_of_an_ideal_solar_cell_0.5_μm_thick_by_direct_absorption_percent": 0.0}, "structure": {"cell": {"a": 4.154, "c": 6.881}, "sites": [["Mg", "1a", 0, 0, 0], ["I", "2d", "1/3", "2/3", 0.2425]], "relaxed_in": "r²SCAN+rVV10", "starting_structure": "a measured one from the Crystallography Open Database"}, "ground_state": {"method": "r²SCAN+rVV10", "program": "dft", "energy_above_hull_meV_per_atom": 0, "magnetic_order": "none"}, "notes_on_the_results": {"notes": ["Every transition is moved up by 0.28 eV, which makes the least direct gap 4.74 eV, as in HSE06. The band gap in HSE06 is 4.46 eV, and without phonons nothing is absorbed between the two.", "The transition across r²SCAN+rVV10's least direct gap, at Γ, is allowed: its Kane energy 2|p|²/m is 3.87 eV, as a mean over polarisations (0.00 across c and 12 along c). Another strong transition lies only 0.08 eV higher, and isn't counted.", "The polarisations' onsets lie close together: their spread, from where one reaches 1 per μm to where all do, is 0.06 eV.", "Up to 12 eV, the mean ε₂, smoothed, has a peak of 9.9 at 7.7 eV.", "Spin–orbit coupling, which is left out, narrows the least direct gap by 0.37 eV, and may move the onsets by as much."]}, "run_times": {"this_property": ["HSE06 single point with band energies (3 atoms, 75 k-points, bands at 7 k-points): 13 s on 16 vCPUs (AMD EPYC).", "r²SCAN+rVV10 single point with independent-particle optics, 2 runs (3 atoms, 196 k-points): 9 s (1 k-point for the optics, 10 empty bands) and 46 s (19 empty bands) on 4 vCPUs (AMD EPYC).", "Together these used 7.1 vCPU-minutes."]}}